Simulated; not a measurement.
{"series": "Ions by the loss of H from RhHL (L neutral), in the gas", "what_changes": "the ligand L", "about": "These values are gathered from the members' own records, and the series may have further members that aren't given here. A pair of members is compared in the methods that have both. The methods disagree on it if two put it in opposite orders, each by more than any stated margin, and it's otherwise too close to tell if one is within that margin. Signs are counted likewise. A percentage is null where the mean size is within the margin. Agreement between methods doesn't show that they're right.", "quantities": [{"quantity": "the threshold at 0 K of dissociative attachment, with the electron on what is lost, in eV", "methods_and_checks": ["A threshold is the least energy that an electron has to bring for the parts at rest, with no barrier or resonance calculated, and a negative one means that the step gives out energy. Single points in PySCF, in a triple-zeta basis with diffuse functions (quadruple zeta for CCSD(T)), on ωB97X-D3(BJ) structures, with a shared spin–orbit shift and, unless the value is vertical, zero-point energy. A member may never have been made. Each ion has the lowest form that any start reached. Other isomers weren't searched for, and may lie lower. Thresholds of attachment aren't checked against measurements."], "members": [{"member": "e⁻ + RhH(chd) → Rh(chd) + H⁻ (L = chd, 1,3-cyclohexadiene)", "ωB97M-V": 2.19, "PBE0-D3(BJ)": 2.32, "r²SCAN-D4": 2.42, "B2GP-PLYP-D3(BJ)": 2.58, "CCSD(T)": 2.38}, {"member": "e⁻ + RhH(CO) → Rh(CO) + H⁻ (L = CO, carbonyl)", "ωB97M-V": 1.88, "PBE0-D3(BJ)": 2.12, "r²SCAN-D4": 2.24, "B2GP-PLYP-D3(BJ)": 2.22, "CCSD(T)": 2.16}, {"member": "e⁻ + RhH(PF3) → Rh(PF3) + H⁻ (L = PF3, trifluorophosphine)", "ωB97M-V": 1.87, "PBE0-D3(BJ)": 2.08, "r²SCAN-D4": 2.2, "B2GP-PLYP-D3(BJ)": 2.21, "CCSD(T)": 2.17}], "agreement": {"margin": 0.05, "all methods": {"on_each_member's_sign": {"agree": 3, "disagree": 0}, "on_each_pair's_order": {"agree": 2, "disagree": 0, "too_close_to_tell": 1}}, "PBE0-D3(BJ) against ωB97M-V": {"on_each_member's_sign": {"agree": 3, "disagree": 0}, "on_each_pair's_order": {"agree": 2, "disagree": 0, "too_close_to_tell": 1}, "mean_difference": 0.193, "mean_absolute_difference_as_percent_of_the_mean_size": 9.8, "mean_absolute_difference_in_changes_between_members_as_percent_of_their_mean_size": 34.4}, "r²SCAN-D4 against ωB97M-V": {"on_each_member's_sign": {"agree": 3, "disagree": 0}, "on_each_pair's_order": {"agree": 2, "disagree": 0, "too_close_to_tell": 1}, "mean_difference": 0.307, "mean_absolute_difference_as_percent_of_the_mean_size": 15.5, "mean_absolute_difference_in_changes_between_members_as_percent_of_their_mean_size": 40.6}, "B2GP-PLYP-D3(BJ) against ωB97M-V": {"on_each_member's_sign": {"agree": 3, "disagree": 0}, "on_each_pair's_order": {"agree": 2, "disagree": 0, "too_close_to_tell": 1}, "mean_difference": 0.357, "mean_absolute_difference_as_percent_of_the_mean_size": 18.0, "mean_absolute_difference_in_changes_between_members_as_percent_of_their_mean_size": 15.6}, "CCSD(T) against ωB97M-V": {"on_each_member's_sign": {"agree": 3, "disagree": 0}, "on_each_pair's_order": {"agree": 2, "disagree": 0, "too_close_to_tell": 1}, "mean_difference": 0.257, "mean_absolute_difference_as_percent_of_the_mean_size": 13.0, "mean_absolute_difference_in_changes_between_members_as_percent_of_their_mean_size": 34.4}}}, {"quantity": "the threshold at 0 K of dissociative ionisation, in eV", "methods_and_checks": ["A threshold is the least energy that an electron has to bring for the parts at rest, with no barrier or resonance calculated, and a negative one means that the step gives out energy. Single points in PySCF, in a triple-zeta basis with diffuse functions (quadruple zeta for CCSD(T)), on ωB97X-D3(BJ) structures, with a shared spin–orbit shift and, unless the value is vertical, zero-point energy. A member may never have been made. Each ion has the lowest form that any start reached. Other isomers weren't searched for, and may lie lower. The check that follows covers only the members that are marked as within it. On 16 measured thresholds of dissociative ionisation (of halomethanes, three hydrides and three carbonyls), ωB97M-V is off by a mean of 0.25 eV (2.1%), which passes the limit of 3% that was set beforehand, as do its trends."], "members": [{"member": "e⁻ + RhH(chd) → Rh(chd)⁺ + H + 2 e⁻ (L = chd, 1,3-cyclohexadiene)", "ωB97M-V": 8.76, "PBE0-D3(BJ)": 8.67, "r²SCAN-D4": 8.83, "B2GP-PLYP-D3(BJ)": 8.68, "CCSD(T)": 8.82}, {"member": "e⁻ + RhH(CO) → Rh(CO)⁺ + H + 2 e⁻ (L = CO, carbonyl)", "note": "ωB97M-V is 0.42 eV from CCSD(T) for this value, so the main value is unsure. CCSD(T) is unsure, since its triples move it by 0.60 eV for this value.", "ωB97M-V": 10.32, "PBE0-D3(BJ)": 10.5, "r²SCAN-D4": 10.86, "B2GP-PLYP-D3(BJ)": 10.7, "CCSD(T)": 10.74}, {"member": "e⁻ + RhH(PF3) → Rh(PF3)⁺ + H + 2 e⁻ (L = PF3, trifluorophosphine)", "note": "ωB97M-V is 0.35 eV from CCSD(T) for this value, so the main value is unsure.", "ωB97M-V": 10.39, "PBE0-D3(BJ)": 10.38, "r²SCAN-D4": 10.65, "B2GP-PLYP-D3(BJ)": 10.66, "CCSD(T)": 10.74}], "agreement": {"margin": 0.05, "all methods": {"on_each_member's_sign": {"agree": 3, "disagree": 0}, "on_each_pair's_order": {"agree": 2, "disagree": 1}}, "PBE0-D3(BJ) against ωB97M-V": {"on_each_member's_sign": {"agree": 3, "disagree": 0}, "on_each_pair's_order": {"agree": 2, "disagree": 1}, "mean_difference": 0.0267, "mean_absolute_difference_as_percent_of_the_mean_size": 1.0, "mean_absolute_difference_in_changes_between_members_as_percent_of_their_mean_size": 16.6}, "r²SCAN-D4 against ωB97M-V": {"on_each_member's_sign": {"agree": 3, "disagree": 0}, "on_each_pair's_order": {"agree": 2, "disagree": 1}, "mean_difference": 0.29, "mean_absolute_difference_as_percent_of_the_mean_size": 3.0, "mean_absolute_difference_in_changes_between_members_as_percent_of_their_mean_size": 28.8}, "B2GP-PLYP-D3(BJ) against ωB97M-V": {"on_each_member's_sign": {"agree": 3, "disagree": 0}, "on_each_pair's_order": {"agree": 2, "disagree": 0, "too_close_to_tell": 1}, "mean_difference": 0.19, "mean_absolute_difference_as_percent_of_the_mean_size": 2.5, "mean_absolute_difference_in_changes_between_members_as_percent_of_their_mean_size": 28.2}, "CCSD(T) against ωB97M-V": {"on_each_member's_sign": {"agree": 3, "disagree": 0}, "on_each_pair's_order": {"agree": 2, "disagree": 0, "too_close_to_tell": 1}, "mean_difference": 0.277, "mean_absolute_difference_as_percent_of_the_mean_size": 2.8, "mean_absolute_difference_in_changes_between_members_as_percent_of_their_mean_size": 22.1}}}, {"quantity": "the threshold at 0 K of dissociative attachment, with the electron on what remains, in eV", "methods_and_checks": ["A threshold is the least energy that an electron has to bring for the parts at rest, with no barrier or resonance calculated, and a negative one means that the step gives out energy. Single points in PySCF, in a triple-zeta basis with diffuse functions (quadruple zeta for CCSD(T)), on ωB97X-D3(BJ) structures, with a shared spin–orbit shift and, unless the value is vertical, zero-point energy. A member may never have been made. Each ion has the lowest form that any start reached. Other isomers weren't searched for, and may lie lower. Thresholds of attachment aren't checked against measurements."], "members": [{"member": "e⁻ + RhH(chd) → Rh(chd)⁻ + H (L = chd, 1,3-cyclohexadiene)", "note": "In the reference determinant of B2GP-PLYP-D3(BJ), Rh(chd)⁻ is a mixture of spins (⟨S²⟩ is 2.18, against 2.00 for a pure triplet), which makes B2GP-PLYP-D3(BJ) less sure.", "ωB97M-V": 2.66, "PBE0-D3(BJ)": 2.45, "r²SCAN-D4": 2.48, "B2GP-PLYP-D3(BJ)": 2.75, "CCSD(T)": 2.53}, {"member": "e⁻ + RhH(CO) → Rh(CO)⁻ + H (L = CO, carbonyl)", "note": "ωB97M-V is 0.37 eV from CCSD(T) for this value, so the main value is unsure.", "ωB97M-V": 1.79, "PBE0-D3(BJ)": 1.53, "r²SCAN-D4": 1.51, "B2GP-PLYP-D3(BJ)": 1.15, "CCSD(T)": 1.42}, {"member": "e⁻ + RhH(PF3) → Rh(PF3)⁻ + H (L = PF3, trifluorophosphine)", "ωB97M-V": 1.52, "PBE0-D3(BJ)": 1.38, "r²SCAN-D4": 1.4, "B2GP-PLYP-D3(BJ)": 1.03, "CCSD(T)": 1.33}], "agreement": {"margin": 0.05, "all methods": {"on_each_member's_sign": {"agree": 3, "disagree": 0}, "on_each_pair's_order": {"agree": 3, "disagree": 0}}, "PBE0-D3(BJ) against ωB97M-V": {"on_each_member's_sign": {"agree": 3, "disagree": 0}, "on_each_pair's_order": {"agree": 3, "disagree": 0}, "mean_difference": -0.203, "mean_absolute_difference_as_percent_of_the_mean_size": 10.2, "mean_absolute_difference_in_changes_between_members_as_percent_of_their_mean_size": 10.5}, "r²SCAN-D4 against ωB97M-V": {"on_each_member's_sign": {"agree": 3, "disagree": 0}, "on_each_pair's_order": {"agree": 3, "disagree": 0}, "mean_difference": -0.193, "mean_absolute_difference_as_percent_of_the_mean_size": 9.7, "mean_absolute_difference_in_changes_between_members_as_percent_of_their_mean_size": 14.0}, "B2GP-PLYP-D3(BJ) against ωB97M-V": {"on_each_member's_sign": {"agree": 3, "disagree": 0}, "on_each_pair's_order": {"agree": 3, "disagree": 0}, "mean_difference": -0.347, "mean_absolute_difference_as_percent_of_the_mean_size": 20.4, "mean_absolute_difference_in_changes_between_members_as_percent_of_their_mean_size": 64.0}, "CCSD(T) against ωB97M-V": {"on_each_member's_sign": {"agree": 3, "disagree": 0}, "on_each_pair's_order": {"agree": 3, "disagree": 0}, "mean_difference": -0.23, "mean_absolute_difference_as_percent_of_the_mean_size": 11.6, "mean_absolute_difference_in_changes_between_members_as_percent_of_their_mean_size": 21.1}}}]}